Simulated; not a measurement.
{"formula": "CaO", "space_group": "Fm-3m", "property": "the elastic constants, and the bulk, shear and Young's moduli", "method": {"name": "small strains, starting from the crystal as relaxed in r²SCAN+D4", "program": "our DFT code", "run_in": "r²SCAN+D4", "as_run": ["Our DFT code strained the relaxed crystal, in r²SCAN+D4."], "in_general": "The cell is strained slightly along each independent direction, its atoms are relaxed, and the elastic constants are read from the stresses, in the ground state's own method and magnetic order. The moduli are Hill's means for a dense polycrystal at 0 K. They say how a perfect crystal gives at first, and nothing of when it yields or breaks. Our DFT code, VASP or ABINIT gives the forces and stresses, and our own scripts fit the constants to them. Outside our DFT code they also relax the atoms, and they correct VASP's stress for its cutoff."}, "notes": ["Our DFT code strained the relaxed crystal, in r²SCAN+D4."], "values": {"bulk_modulus_in_GPa": 119, "shear_modulus_in_GPa": 83, "Young's_modulus_in_GPa": 203}, "structure": {"cell": {"a": 4.784}, "sites": [["Ca", "4a", 0, 0, 0], ["O", "4b", 0.5, 0.5, 0.5]], "relaxed_in": "r²SCAN+D4", "starting_structure": "a measured one from the Crystallography Open Database"}, "notes_on_the_results": {"notes": ["Elastic constants in GPa (atoms relaxed under strains of about 1%): C₁₁ = 237, C₁₂ = 59.4, C₄₄ = 79.7.", "A polycrystal, by Hill's mean: bulk modulus 119 GPa, shear modulus 83.3 GPa, Young's modulus 203 GPa, Poisson's ratio 0.22.", "A scan of these strained cells with the program dftd4 found no sharp step in D4."]}, "run_times": {"this_calculation": ["Our DFT code, r²SCAN+D4 relaxation in a fixed cell for the elastic constants, 3 runs (2 atoms, 9×9×9 k-mesh, 1 step): 2 to 6 s each on 4 vCPUs (Intel Xeon), summing to 10 s.", "dftd4, D4 dispersion coefficients under strain (2 atoms): 1 s on 4 vCPUs (Intel Xeon).", "Together these used 44 vCPU-seconds."]}}